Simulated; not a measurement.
{"formula": "EuPt2H6", "space_group": "P4/mmm", "property": "electric field gradients and quadrupole couplings", "method": {"name": "r²SCAN", "program": "dft", "known_error": "In our tests on 74 crystals, none a known magnet or with a U, 83 quadrupole couplings lay typically 10% from the measured ones, but small ones can be far off, and in four salts with nearly degenerate d orbitals Fe's Mössbauer splittings were mostly 1.6 to 3 times too large."}, "notes": ["Spin–orbit coupling is left out, which can move the gradients at and beside Eu and Pt. In our tests it moved some heavy elements' by next to nothing, and Bi's in Bi₂Se₃ by over half.", "The gradients are those of the magnetic state, whose order, uneven filling of the orbitals or slight distortion can give a site a gradient or an asymmetry that the structure's symmetry forbids.", "Our tests had no ²H.", "The remaining notes are on the crystal's structure and ground state.", "r²SCAN puts Eu's filled 4f levels too high, which narrows the gap of a compound of divalent Eu or closes it, and its volume can be 5% too small.", "r²SCAN can choose the wrong magnetic order in a metal."], "caution": "Some of these results are doubtful; see the notes after them.", "values": {"sites": null}, "structure": {"cell": {"a": 3.666, "c": 7.076}, "sites": [["Eu", "1a", 0, 0, 0], ["Pt", "2h", 0.5, 0.5, 0.2579], ["H", "1c", 0.5, 0.5, 0], ["H", "1d", 0.5, 0.5, 0.5], ["H", "4i", 0, 0.5, 0.2646]], "relaxed_in": "r²SCAN", "starting_structure": "a calculated one, made by putting other elements into a structure from the Materials Project or the Crystallography Open Database and relaxing it with the learned potential PET-OMat"}, "ground_state": {"method": "r²SCAN", "program": "dft", "energy_above_hull_meV_per_atom": 61, "magnetic_order": "antiferromagnetic"}, "notes_on_the_results": {"notes": ["The gradients are for atoms at rest. Vzz is the tensor's principal value of largest size, in 10²¹ V/m², and η its asymmetry. A site's number counts its element's sites in the structure's order. None is given as a value, since a gradient at Pt didn't settle.", "The gradient at Pt didn't settle, since its Vzz of about −2.11 changes by 1.72 on a coarser mesh of k-points.", "Vzz at other sites: Eu −2.95, H1 +0.59, H2 +1.56, H3 +0.71.", "At another element's site that isn't called unsure, a coarser mesh of k-points may change the gradient by up to a quarter, or by 0.04 × 10²¹ V/m² where it is small.", "The remaining notes are on the crystal's structure and ground state.", "Spin–orbit coupling takes the ground state's density of states at the Fermi level from 0.27 to 0.34 per eV per atom."]}, "run_times": {"this_property": ["r²SCAN single point with electric field gradients, 2 runs (18 atoms, spin-polarised, 800 eV cutoff): 22 s (512 k-points) and 27 s (972 k-points) on 16 vCPUs (AMD EPYC)."]}}